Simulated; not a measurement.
{"formula": "Sr2NiRhO6", "space_group": "Fm-3m", "property": "relaxed structure and formation energy", "method": {"name": "r²SCAN+U (U = 2.4 eV on Ni)", "program": "dft", "known_error": "On oxides and halides with a U in our tests, it missed measured formation enthalpies by 0.03 eV per atom and volumes by 1% on average. Its competing phases and elements may have used any of our builds. Put on one zero, their energies agreed within 0.13 meV per atom in nine of ten, but about one magnetic run in fifty ended in another state."}, "notes": ["A learned potential took the relaxation's first steps, and DFT finished it. No distortion of lower symmetry was looked for, except any that an order of spins or orbitals brings, so the crystal may be unstable against one.", "The hull is built from a list of measured and predicted phases of these elements, in the same method. Most of those were relaxed by a learned potential and then loosely by DFT, which in a few left the potential's cell as it was.", "The energies of the metals with a U, and of O₂, F₂ and Cl₂, each have a shift that is fitted to measured formation enthalpies.", "The formation energy is relative to fcc Sr (ferromagnetic in r²SCAN, unlike the real metal; the moments lower that metal by about 8 meV per Sr atom), Ni's fitted energy, fcc Rh and O₂'s fitted energy.", "Our list of phases has no other structure of this formula, so none was compared.", "Its gap is called direct or indirect in the zone of the magnetic cell, which is 4 times as large as the crystal's primitive cell and folds its bands.", "The calculation leaves out spin–orbit coupling, which is strong on Rh, and can change or remove the moments, and with them the order and any gap.", "r²SCAN+U can choose the wrong magnetic order, or give one to a crystal that really has none."], "caution": "Some of these results are doubtful; see the notes after them.", "values": {"formation_energy_eV_per_atom": -1.9, "energy_above_hull_meV_per_atom": 6, "band_gap_eV": 0.45, "gap_is_direct": true, "least_direct_gap_eV": 0.45, "density_g_per_cm3": 5.98, "volume_Å3_per_atom": 12.02, "magnetic_order": "antiferromagnetic", "kind_of_order_is_decided_in_this_method": true, "net_moment_μB_per_formula_unit": 0.0, "dimensions_of_bonding": 3, "is_polar": false, "nearest_neighbours_Å": {"Rh–O": 1.92, "Ni–O": 2.0, "Sr–O": 2.77}, "neighbours": {"Sr": "12 O at 2.77 Å [SrO₁₂ cuboctahedron]", "Ni": "6 O at 2.00 Å [NiO₆ octahedron]", "Rh": "6 O at 1.92 Å [RhO₆ octahedron]", "O": "1 Rh at 1.92 Å, 1 Ni at 2.00 Å (Rh–O–Ni 180°) and 4 Sr at 2.77 Å"}, "shortest_distances_of_other_pairs_Å": {"Sr–Ni": 3.39, "Sr–Rh": 3.39, "Sr–Sr": 3.92, "Ni–Rh": 3.92}, "lowest_mixture_of_other_formulas": [{"formula": "SrNiO3", "space_group": "Pnma", "share_of_atoms": 0.5, "formation_energy_eV_per_atom": -1.87, "structure_is_from": "our own calculations"}, {"formula": "SrRhO3", "space_group": "Cmcm", "share_of_atoms": 0.5, "formation_energy_eV_per_atom": -1.942, "structure_is_by_analogy": true}], "energy_above_that_mixture_meV_per_atom": 6}, "structure": {"cell": {"a": 7.834}, "sites": [["Sr", "8c", 0.25, 0.25, 0.25], ["Ni", "4a", 0, 0, 0], ["Rh", "4b", 0.5, 0.5, 0.5], ["O", "24e", 0.2555, 0, 0]], "relaxed_in": "r²SCAN+U (U = 2.4 eV on Ni)", "before_relaxation": {"source": "a calculated one from the Open Quantum Materials Database", "space_group": "Fm-3m", "cell": {"a": 7.848}, "sites": [["Sr", "8c", 0.25, 0.25, 0.25], ["Ni", "4a", 0, 0, 0], ["Rh", "4b", 0.5, 0.5, 0.5], ["O", "24e", 0.2533, 0, 0]]}}, "notes_on_the_results": {"notes": ["Through its 12 O, Sr shares faces with 6 Sr, 4 Ni and 4 Rh, and corners with 12 Sr. Through its 6 O, Ni shares faces with 8 Sr, and corners with 6 Rh. Through its 6 O, Rh shares faces with 8 Sr, and corners with 6 Ni.", "In its magnetic order, a distortion strains the crystal by up to 0.3% and shifts atoms by up to 0.01 Å, which is averaged out in the structure that is given. Before that averaging, Ni has 6 O (1 at 1.99, 4 at 2.00 and 1 at 2.02 Å).", "Occupations of the d shells' natural orbitals, out of 1 for each spin, with U = 2.4 eV on Ni: Ni, majority 1.00 × 3, 0.97 × 2 and minority 0.98 × 2, 0.97, 0.16 × 2.", "The electrons with a U may settle in several states, and this is the lowest that a search found in this cell.", "The crystal has moments on Rh, which has no U, and in our tests on such compounds the gap in r²SCAN+U was typically a third of HSE06's."]}, "run_times": {"relaxation_and_ground_state": ["The learned potential PET-OMat, first guess at the structure, which DFT may not use (10 atoms): 10 s on 4 vCPUs (AMD EPYC).", "r²SCAN+U single point, 13 runs: from 6 s (10 atoms, 6×6×6 k-mesh, light settings) to 31 s (40 atoms, 16 k-points, spin-polarised, light settings) on 4 vCPUs (AMD EPYC), summing to 3.0 min.", "r²SCAN+U single point, 5 runs (spin-polarised): from 13 s (40 atoms, 54 k-points, light settings) to 33 s (20 atoms, 256 k-points) on 16 vCPUs (AMD EPYC), summing to 1.9 min.", "r²SCAN+U search for the lowest filling of the orbitals, 2 runs (spin-polarised, light settings): 7 s (10 atoms, 3×3×3 k-mesh) and 27 s (40 atoms, 9 k-points) on 4 vCPUs (AMD EPYC).", "r²SCAN+U relaxation, 3 runs (10 atoms): from 11 s (6×6×6 k-mesh, 5 steps) to 16 s (6×6×6 k-mesh, spin-polarised, 5 steps) on 4 vCPUs (AMD EPYC), summing to 38 s.", "r²SCAN+U relaxation, 2 runs (spin-polarised, 5 steps): 19 s (20 atoms, 108 k-points) and 26 s (40 atoms, 36 k-points) on 16 vCPUs (AMD EPYC).", "r²SCAN+U single point with band energies, 2 runs (40 atoms, 128 k-points, spin-polarised): 43 s (bands at 10 k-points) and 60 s (bands at 40 k-points) on 16 vCPUs (AMD EPYC).", "Together these used 87 vCPU-minutes."]}}